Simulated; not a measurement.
{"material": "P6₃/mmc TaS₂(0001) on Fm-3m LaSb(100)", "family": "joints between two conductors", "design": {"substrate": "LaSb", "film": "TaS2", "fit": 1}, "method": "One abrupt interface between two stoichiometric slabs in vacuum, at 0 K, with the film strained to the substrate. Indices are on the axes of each space group's standard setting. Each crystal was relaxed beforehand in r²SCAN+rVV10 in VASP. The learned potential PET-MAD ranked its faces and endings, and with D3 chose the arrangement, and but for magnetic metals and some other magnets set the film's thinning and inner displacements and each slab's far face, which DFT holds as they are. r²SCAN+rVV10 in our DFT code (PAW, 480 eV, dipole correction) relaxed up to 6 Å on each side of the interface, and the same atoms of each slab alone, for up to three pairs of endings. The values are those of the pair with the highest work of separation less the cost of its two cuts, which is the potential's less what the bare slabs gain in DFT.", "check_against_measurements": {"summary": "The works were compared with published values for 30 pairs. The 6 pairs of solid elements, whose values rest on estimated surface energies, were 0.27 J/m² off (root mean square), but the 24 of a metal on a carbide, nitride or boride, mostly measured as liquid drops and then raised by 28% (the median by which the solid metals' calculated surface energies exceed their liquids' measured surface tensions), were 1.3 J/m² too high on average, and their differences hardly beat predicting none (1.15 against 1.26 J/m²). The work functions of 41 faces, nearly all of elements, were 0.31 eV off, and 0.11 eV too low on average. Works between other compounds, and the distance, are unchecked. About a fifth of the library was added after this comparison: most of its magnets, ordered alloys and semimetals, every crystal of over 24 atoms, and those with Pr, Nd or a noble gas.", "properties": {"work of separation": {"bar": "missed, with an error in a change of 1.18 J/m², against a bar of 0.45 and 1.44 for predicting no change", "least_change_taken_as_resolved": "1.45 J/m²"}, "contact potential": {"bar": "missed, with an error in a change of 0.41 eV, against a bar of 0.30 and 0.82 for predicting no change", "least_change_taken_as_resolved": "0.45 eV"}}}, "warnings": ["Nothing tests how far the two crystals would react in time, or whether this interface could be grown. Other faces, endings or oxygen contents can give very different values."], "caution": "Some of these results are doubtful; see the notes after them.", "substrate": {"formula": "LaSb", "space_group": "Fm-3m", "lattice_lengths_A": [6.539, 6.539, 6.539], "face": "(100)", "cells_in_the_ending": 1, "outer_planes_before_relaxing": "LaSb, LaSb at 3.3 Å", "on_the_relaxed_bare_face": "each element's outermost atom lies at a depth of 0.0 Å for Sb and 0.1 Å for La", "bare_work_function_eV": 3.9}, "film": {"formula": "TaS2", "space_group": "P6_3/mmc", "lattice_lengths_A": [3.322, 3.322, 12.152], "face": "(0001)", "cells_in_the_ending": 1, "outer_planes_before_relaxing": "S, Ta at 1.6 Å", "on_the_relaxed_bare_face": "each element's outermost atom lies at a depth of 0.0 Å for S and 1.5 Å for Ta", "note": "The lattice lengths are the unstrained crystal's, and the bare levels the strained film's.", "bare_work_function_eV": 6.17}, "fit": "15 cells of TaS₂(0001) on 7 of LaSb(100), with [1-210] along [01-3], in 149.6 Å² and 146 atoms; the film is strained by +4.2% and +0.2% in the plane and −1.5% along its normal", "values": {"work_of_separation_J_per_m2": 0.9, "shortest_distance_across_A": 2.56, "contact_potential_eV": 2.27}, "standard_errors": {"contact_potential_eV": 0.06}, "definitions": {"work_of_separation_J_per_m2": "The energy to part the interface into two relaxed slabs, with the film still strained.", "shortest_distance_across_A": "The shortest distance between an atom of the substrate and one of the film.", "contact_potential_eV": "The film's work function less the substrate's, on the bare faces that join.", "standard_errors": "Rough allowances for tied endings, a field in a slab, charge in r²SCAN's bands or a semimetal's gap on the k-mesh. They aren't statistical, and leave out the method's own error."}, "search": ["the learned potential PET-MAD, with D3's dispersion, relaxed 32 placings, and has a work of separation of 1.04 J/m² for this one", "LaSb ends, before relaxing and in one cell of its face, in LaSb, LaSb at 3.3 Å", "TaS₂ ends, before relaxing and in one cell of its face, in S, Ta at 1.6 Å"], "other_endings": [], "bonding": "shortest distance across 2.56 Å (S–Sb, the film's atom first); contacts within 1.17 times their covalent radii and 0.7 Å of both atoms' shortest: S–Sb 0.7 per nm² at 2.56 Å, S–La 9.4 per nm² at 2.88–3.33 Å", "structure": {"cell_A": [[4.624, 9.247, 0.0], [-13.871, 4.624, 0.0], [0.0, 0.0, 35.84]], "symbols": "La Sb La Sb La Sb La Sb La Sb La Sb La Sb La Sb La Sb La Sb La Sb La Sb La Sb La Sb La Sb La Sb La Sb La Sb La Sb La Sb La Sb La Sb La Sb La Sb La Sb La Sb La Sb La Sb S Ta S S Ta S S Ta S S Ta S S Ta S S Ta S S Ta S S Ta S S Ta S S Ta S S Ta S S Ta S S Ta S S Ta S S Ta S S Ta S S Ta S S Ta S S Ta S S Ta S S Ta S S Ta S S Ta S S Ta S S Ta S S Ta S S Ta S S Ta S S Ta S S Ta S", "substrate_atoms": 56, "positions_from_the_learned_potential_A": [[-6.94, 6.95, 7.22], [-9.25, 4.64, 7.06], [-9.24, 4.64, 10.35], [-6.94, 6.95, 10.38], [-6.9, 6.95, 13.62], [-9.23, 4.64, 13.6], [-9.24, 4.64, 16.92], [-6.88, 6.96, 16.86], [-6.94, 11.58, 7.22], [-9.25, 9.26, 7.06], [-9.24, 9.26, 10.35], [-6.94, 11.57, 10.38], [-6.92, 11.56, 13.61], [-9.25, 9.24, 13.58], [-9.25, 9.26, 16.88], [-6.93, 11.55, 16.74], [-2.31, 6.95, 7.22], [-4.63, 4.64, 7.06], [-4.62, 4.64, 10.35], [-2.32, 6.95, 10.38], [-2.3, 6.95, 13.59], [-4.62, 4.64, 13.62], [-4.48, 4.63, 17.17], [-2.29, 6.99, 16.69], [-6.94, 2.33, 7.22], [-4.63, 9.26, 7.06], [-4.62, 9.26, 10.35], [-6.94, 2.32, 10.38], [-2.29, 11.55, 13.61], [-4.62, 9.26, 13.62], [-4.52, 9.3, 17.32], [-6.87, 2.39, 16.74], [-11.56, 6.95, 7.22], [-0.0, 0.01, 7.06], [0.0, 0.01, 10.35], [-11.56, 6.95, 10.38], [-11.58, 6.93, 13.61], [-9.24, 13.87, 13.63], [4.57, 9.18, 17.28], [-11.61, 6.92, 16.82], [2.31, 6.95, 7.22], [-0.0, 4.64, 7.06], [0.0, 4.64, 10.35], [2.31, 6.95, 10.38], [2.3, 6.95, 13.61], [0.0, 4.62, 13.62], [-0.11, 4.56, 17.19], [2.27, 6.86, 16.74], [-2.31, 2.33, 7.22], [-0.0, 9.26, 7.06], [0.0, 9.26, 10.35], [-2.32, 2.32, 10.38], [-2.3, 2.3, 13.6], [0.0, 9.25, 13.61], [-0.02, 9.25, 17.2], [-2.31, 2.25, 16.71], [-10.91, 4.85, 28.78], [-9.28, 5.98, 27.25], [-10.91, 4.85, 25.73], [-9.04, 3.97, 22.79], [-9.13, 5.94, 21.29], [-9.05, 3.97, 19.74], [4.19, 9.16, 28.78], [-12.67, 5.67, 27.25], [4.19, 9.17, 25.73], [-7.81, 12.94, 22.8], [-12.51, 5.66, 21.3], [-7.81, 12.96, 19.75], [-5.67, 2.38, 28.78], [-4.04, 3.51, 27.25], [-5.67, 2.39, 25.73], [-3.81, 1.54, 22.76], [-3.89, 3.47, 21.22], [-3.82, 1.5, 19.69], [-4.44, 11.32, 28.78], [-7.43, 3.2, 27.25], [-4.44, 11.33, 25.73], [-2.57, 10.45, 22.8], [-7.29, 3.14, 21.27], [-2.61, 10.41, 19.71], [-7.83, 11.01, 28.78], [-6.2, 12.14, 27.25], [-7.83, 11.02, 25.73], [-5.96, 10.15, 22.81], [-6.06, 12.1, 21.29], [-5.96, 10.13, 19.76], [2.65, 6.08, 28.78], [-9.59, 11.83, 27.25], [2.65, 6.09, 25.73], [-9.35, 9.86, 22.79], [-9.44, 11.82, 21.28], [-9.34, 9.85, 19.74], [0.8, 8.85, 28.78], [-2.19, 0.74, 27.25], [0.8, 8.86, 25.73], [2.67, 8.02, 22.79], [-2.04, 0.73, 21.26], [2.71, 8.04, 19.72], [-2.59, 8.55, 28.78], [-0.96, 9.68, 27.25], [-2.59, 8.55, 25.73], [-0.72, 7.68, 22.77], [-0.82, 9.63, 21.26], [-0.68, 7.69, 19.7], [-5.98, 8.24, 28.78], [-4.35, 9.37, 27.25], [-5.98, 8.24, 25.73], [-4.09, 7.36, 22.79], [-4.2, 9.31, 21.3], [-4.15, 7.37, 19.7], [-9.37, 7.93, 28.78], [-7.74, 9.06, 27.25], [-9.37, 7.94, 25.73], [-7.5, 7.07, 22.82], [-7.59, 9.01, 21.29], [-7.51, 7.06, 19.77], [1.11, 3.0, 28.78], [-11.13, 8.75, 27.25], [1.11, 3.0, 25.73], [-10.89, 6.77, 22.82], [-10.97, 8.71, 21.28], [-10.88, 6.76, 19.77], [-0.74, 5.77, 28.78], [0.89, 6.9, 27.25], [-0.74, 5.78, 25.73], [1.11, 4.92, 22.76], [1.06, 6.9, 21.27], [1.17, 4.93, 19.73], [-4.13, 5.46, 28.78], [-2.5, 6.59, 27.25], [-4.13, 5.47, 25.73], [-2.26, 4.61, 22.72], [-2.35, 6.57, 21.24], [-2.27, 4.64, 19.61], [-7.52, 5.16, 28.78], [-5.89, 6.29, 27.25], [-7.52, 5.16, 25.73], [-5.65, 4.27, 22.77], [-5.75, 6.25, 21.3], [-5.69, 4.3, 19.74], [-2.28, 2.69, 28.78], [-0.65, 3.82, 27.25], [-2.28, 2.7, 25.73], [-0.42, 1.87, 22.77], [-0.51, 3.79, 21.22], [-0.38, 1.82, 19.68]], "relaxed_positions_A": [[-6.94, 6.95, 7.22], [-9.25, 4.64, 7.06], [-9.24, 4.64, 10.35], [-6.94, 6.95, 10.38], [-6.93, 6.95, 13.61], [-9.25, 4.66, 13.62], [-9.37, 4.59, 16.9], [-6.97, 6.99, 17.21], [-6.94, 11.58, 7.22], [-9.25, 9.26, 7.06], [-9.24, 9.26, 10.35], [-6.94, 11.57, 10.38], [-6.95, 11.56, 13.6], [-9.26, 9.23, 13.59], [-9.38, 9.31, 16.83], [-7.0, 11.5, 16.73], [-2.31, 6.95, 7.22], [-4.63, 4.64, 7.06], [-4.62, 4.64, 10.35], [-2.32, 6.95, 10.38], [-2.32, 6.96, 13.59], [-4.65, 4.66, 13.67], [-4.45, 4.61, 17.13], [-2.33, 7.02, 16.69], [-6.94, 2.33, 7.22], [-4.63, 9.26, 7.06], [-4.62, 9.26, 10.35], [-6.94, 2.32, 10.38], [-2.32, 11.56, 13.6], [-4.66, 9.24, 13.69], [-4.49, 9.37, 17.29], [-6.91, 2.48, 16.72], [-11.56, 6.95, 7.22], [-0.0, 0.01, 7.06], [0.0, 0.01, 10.35], [-11.56, 6.95, 10.38], [-11.6, 6.94, 13.59], [-9.25, 13.88, 13.67], [4.49, 9.13, 17.29], [-11.71, 6.91, 16.83], [2.31, 6.95, 7.22], [-0.0, 4.64, 7.06], [0.0, 4.64, 10.35], [2.31, 6.95, 10.38], [2.28, 6.97, 13.6], [-0.02, 4.62, 13.65], [-0.18, 4.6, 17.16], [2.16, 6.87, 16.73], [-2.31, 2.33, 7.22], [-0.0, 9.26, 7.06], [0.0, 9.26, 10.35], [-2.32, 2.32, 10.38], [-2.33, 2.31, 13.59], [-0.02, 9.27, 13.64], [-0.07, 9.29, 17.17], [-2.33, 2.22, 16.69], [-10.75, 4.8, 28.8], [-9.12, 5.93, 27.26], [-10.75, 4.8, 25.74], [-9.0, 3.98, 22.75], [-9.17, 5.93, 21.21], [-8.99, 3.94, 19.72], [4.35, 9.11, 28.8], [-12.51, 5.62, 27.26], [4.35, 9.12, 25.74], [-7.77, 12.96, 22.78], [-12.44, 5.65, 21.26], [-7.77, 12.97, 19.7], [-5.51, 2.33, 28.8], [-3.88, 3.46, 27.26], [-5.51, 2.34, 25.74], [-3.77, 1.55, 22.75], [-3.85, 3.49, 21.21], [-3.8, 1.51, 19.69], [-4.28, 11.27, 28.8], [-7.27, 3.16, 27.26], [-4.28, 11.28, 25.74], [-2.53, 10.44, 22.8], [-7.24, 3.1, 21.27], [-2.56, 10.41, 19.7], [-7.67, 10.96, 28.8], [-6.04, 12.09, 27.26], [-7.67, 10.97, 25.74], [-5.93, 10.15, 22.78], [-6.04, 12.13, 21.27], [-5.92, 10.14, 19.75], [2.81, 6.03, 28.8], [-9.43, 11.79, 27.26], [2.81, 6.04, 25.74], [-9.33, 9.86, 22.76], [-9.37, 11.82, 21.24], [-9.31, 9.88, 19.68], [0.96, 8.81, 28.8], [-2.03, 0.69, 27.26], [0.96, 8.81, 25.74], [2.72, 8.03, 22.75], [-2.02, 0.75, 21.25], [2.77, 8.07, 19.71], [-2.43, 8.5, 28.8], [-0.8, 9.63, 27.26], [-2.43, 8.5, 25.74], [-0.68, 7.67, 22.74], [-0.79, 9.64, 21.25], [-0.64, 7.7, 19.68], [-5.82, 8.19, 28.8], [-4.19, 9.32, 27.26], [-5.82, 8.2, 25.74], [-4.04, 7.37, 22.79], [-4.15, 9.32, 21.29], [-4.09, 7.39, 19.68], [-9.21, 7.88, 28.8], [-7.58, 9.01, 27.26], [-9.21, 7.89, 25.74], [-7.46, 7.05, 22.68], [-7.58, 9.08, 21.26], [-7.42, 7.06, 19.74], [1.27, 2.95, 28.8], [-10.97, 8.7, 27.26], [1.27, 2.96, 25.74], [-10.85, 6.78, 22.79], [-10.91, 8.7, 21.24], [-10.85, 6.78, 19.67], [-0.58, 5.72, 28.8], [1.05, 6.85, 27.26], [-0.58, 5.73, 25.74], [1.17, 4.92, 22.73], [1.08, 6.89, 21.25], [1.2, 4.93, 19.7], [-3.97, 5.41, 28.8], [-2.34, 6.55, 27.26], [-3.97, 5.42, 25.74], [-2.22, 4.61, 22.71], [-2.33, 6.57, 21.22], [-2.23, 4.64, 19.61], [-7.36, 5.11, 28.8], [-5.73, 6.24, 27.26], [-7.36, 5.11, 25.74], [-5.61, 4.27, 22.76], [-5.62, 6.23, 21.27], [-5.67, 4.3, 19.72], [-2.12, 2.64, 28.8], [-0.49, 3.77, 27.26], [-2.12, 2.65, 25.74], [-0.36, 1.86, 22.74], [-0.48, 3.8, 21.21], [-0.34, 1.82, 19.68]], "largest_force_eV_per_A": 0.062}, "notes_on_the_results": {"warnings": ["LaSb has few states at its Fermi level, which its faces, strain or doping can therefore move, and it's calculated without spin–orbit coupling. On this k-mesh its slab shows a gap of 0.13 eV, within which that level is unsure, and the standard errors allow half of it."]}, "run_times": ["structure search with the learned potential PET-MAD and D3 (146 atoms): 215 s on 16 vCPUs (AMD EPYC).", "r²SCAN+rVV10 relaxation of a slab in our DFT code, 3 runs (56 to 146 atoms): 66 to 639 s each on 16 vCPUs (AMD EPYC).", "r²SCAN+rVV10 single point of a slab in our DFT code (146 atoms): 359 s on 60 vCPUs (Intel Xeon).", "r²SCAN+rVV10 single point of a slab in our DFT code, 2 runs (56 to 90 atoms): 183 to 193 s each on 16 vCPUs (AMD EPYC)."]}